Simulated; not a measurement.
{"formula": "Mg5Te4S", "space_group": "I-4m2", "property": "lattice thermal conductivity", "of": {"temperature_K": 600}, "method": {"name": "the phonons' Boltzmann equation with three-phonon, four-phonon and isotope scattering, and wave-like tunnelling between branches, on forces from r²SCAN+rVV10", "program": "The DFT code, phono3py 4.13 and FourPhonon 1.3, with our own scripts for the force constants", "known_error": "In our tests near 300 K, some in PBEsol, crystals that were too anharmonic for this method or had imaginary modes came out at 0.3 to 4 times the measured value."}, "notes": ["Te and S are ordered here on sites with like surroundings, over which a real sample may mix them at random. The conductivity is the ordered model's. Scattering by disorder is left out, so the disordered alloy's may be several times lower, above all where it mixes unlike masses.", "An element's sites are numbered in the order in which the structure lists them.", "Wavevectors q are in the reciprocal axes of the conventional cell.", "The values leave out spin–orbit coupling.", "The remaining notes are on the crystal's structure and ground state.", "The gap in r²SCAN+rVV10 is typically 20 to 30% too narrow, by our tests.", "With spin–orbit coupling a gap in r²SCAN+rVV10 is usually too narrow, so it needn't be nearer the real one than the gap without."], "caution": "Some of these results are doubtful; see the notes after them.", "structure": {"cell": {"a": 4.467, "c": 30.93}, "sites": [["Mg", "2a", 0, 0, 0], ["Mg", "4e", 0, 0, 0.2126], ["Mg", "4e", 0, 0, 0.3932], ["Te", "4f", 0, 0.5, 0.0534], ["Te", "4f", 0, 0.5, 0.6599], ["S", "2c", 0, 0.5, 0.25]], "relaxed_in": "r²SCAN+rVV10", "starting_structure": "a calculated one, made by putting other elements into a structure from the Materials Project or the Crystallography Open Database and relaxing it with the learned potential PET-OMat"}, "values": {"conductivity_W_per_m_K": null}, "ground_state": {"method": "r²SCAN+rVV10", "program": "dft", "energy_above_hull_meV_per_atom": 38, "magnetic_order": "none"}, "notes_on_the_results": {"notes": ["The conductivity isn't settled, since in displacements as large as thermal motion's at 600 K the cubic forces are 31.1% of the harmonic ones, and we trust force constants of the lattice at rest only up to 30%. Its phonons' widths are on average 2.6% of their frequencies. The fitted force constants give no imaginary phonon.", "The solution itself came to 3.32 W/(m K), as a mean over directions. That and the figures below may be far off, and count as no values. In our tests, crystals that were too anharmonic mostly came out at 0.4 to 0.9 times their measured conductivities, but CuI at 4 times. The force constants were fitted to the forces in 128 randomly displaced supercells, with Born charges found by perturbation theory with r²SCAN.", "By direction, the solution came to 3.73 W/(m K) in the plane of a and b, and 2.48 along c.", "The heat capacity is 1.32 MJ/(m³ K). In displacements as large as classical thermal motion's, the cubic forces are 31% of the harmonic ones. The strongest bonds set that figure, which says little of a loosely held atom. Over all the modes, most of which carry little heat, the phonons' widths are on average 2.6% of their frequencies, and would be 1.2% without four-phonon scattering. Four-phonon collisions make 27% of the scattering of those that carry the heat.", "Half of the heat is carried by phonons below 35 cm⁻¹, and nine tenths below 82, in a spectrum that reaches 338 and whose widest gap runs from 201 to 235. Half is carried by free paths of over 36 nm, in modes that hold 1.3% of the heat capacity. Half is carried by phonons that are faster than 1.9 km/s, and half by those that live longer than 19 ps. These medians follow whichever modes still carry the heat, so more scattering can raise them.", "By frequency, in steps of 20 cm⁻¹ from zero, the shares of the heat are 24, 33, 21, 11, 3 and 2%, with 5% above 120. By branch, counted from the lowest at each wavevector, the first 6 carry 19, 23, 19, 6, 6 and 3%, and the other 24 together 24%.", "These are the 8 modes with the largest shares of the heat on this mesh of 1,014 wavevectors, each with its number of equivalent wavevectors, its frequency, speed and lifetime, and their joint share: branch 3 at q = (1/13, 0, 0), ×4, 24 cm⁻¹, 4.1 km/s, 66 ps, 4.0%; branch 2 at q = (1/13, 0, 0), ×4, 14 cm⁻¹, 2.5 km/s, 180 ps, 3.9%; branch 3 at q = (1/13, 0, 1/3), ×8, 30 cm⁻¹, 4.1 km/s, 41 ps, 3.9%; branch 1 at q = (0, 0, 1/3), ×2, 8 cm⁻¹, 2.3 km/s, 530 ps, 2.5%; branch 2 at q = (0, 0, 1/3), ×2, 8 cm⁻¹, 2.3 km/s, 530 ps, 2.5%; branch 2 at q = (1/13, 0, 1/3), ×8, 12 cm⁻¹, 1.8 km/s, 120 ps, 2.3%; branch 1 at q = (1/13, 0, 1/3), ×8, 12 cm⁻¹, 2.0 km/s, 100 ps, 2.3%; branch 1 at q = (1/13, 1/13, 1/3), ×8, 15 cm⁻¹, 2.1 km/s, 69 ps, 1.5%. The modes nearest Γ also stand for the longer waves that the mesh misses, so their shares, and those of the lowest frequencies, depend on the mesh. The four-phonon rates are sampled at random, so the lifetime and share of a mode that is scattered mostly that way can be far off.", "It would be 41% higher without four-phonon scattering, 1% higher with one isotope of each element, and 1% lower by relaxation times, which treat every collision as resisting the flow. Tunnelling between modes gives 4% of it, or 0.14 W/(m K), which is left out of the shares of the heat above. Our own correction for the longest sound waves, which phono3py's mesh samples poorly, gives 10% of the conductivity. In grains of 100 nm, whose walls scatter every phonon, it is 2.10 W/(m K), or 63% as much. Of the heat in those grains, tunnelling aside, half is carried below 48 cm⁻¹ and nine tenths below 104, and the lowest three branches carry 44%. With the bulk crystal's tunnelling, the conductivity within such a grain is 2.53 W/(m K) along a, 2.53 along b and 1.26 along c. Tunnelling isn't calculated again for the mean values without four-phonon scattering, with one isotope of each element and in grains, but is held at 0.14 W/(m K).", "By the fitted force constants, the lowest optical mode at Γ is 41 cm⁻¹, moving the atoms mostly perpendicular to c, with 77% of its kinetic energy on Te (44% on Te1 and 33% on Te2) and 18% on Mg; and the lowest mode of the waves that double the cell, at the zone-boundary point q = (0, 0, 1), is 24 cm⁻¹, moving the atoms mostly perpendicular to c, with 78% of its kinetic energy on Te (46% on Te2 and 32% on Te1) and 18% on Mg. Under 40 cm⁻¹ the fit can be off by tens of cm⁻¹, and can hide a weak instability.", "A separate calculation of its harmonic spectrum, by frozen waves, found no imaginary mode at its own wavevectors."]}, "run_times": {"this_property": ["Drawing of randomly displaced supercells: 1 s on 4 vCPUs (Intel Xeon).", "r²SCAN+rVV10 single point, 47 runs: from 6 s (50 atoms, 3 k-points) to 46 s (50 atoms, 18 k-points) on 16 vCPUs, summing to 8.8 min.", "r²SCAN+rVV10 single point, 84 runs: from 10 s (40 atoms, 4 k-points) to 1.8 min (50 atoms, 4 k-points) on 4 vCPUs, summing to 35 min.", "r²SCAN+rVV10 single point (40 atoms, 8 k-points): 3 s on one H100 GPU.", "r²SCAN DFPT permittivity and Born charges with their ground state (10 atoms, 49 k-points, further k-points of its own for the field's response): 19 s on 16 vCPUs (AMD EPYC).", "phono3py and FourPhonon, phonon Boltzmann transport with three-phonon scattering and randomly sampled four-phonon processes, after a fit of force constants to given forces (10 atoms, 1,014 three-phonon q-points): 4.5 min on 16 vCPUs (Intel Xeon).", "Together these used 6.0 vCPU-hours and 3 s of an H100."]}}